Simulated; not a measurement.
{"formula": "Ba3AlO4", "space_group": "Pnma", "property": "lattice thermal conductivity", "of": {"temperature_K": 600}, "method": {"name": "the phonons' Boltzmann equation with three-phonon, four-phonon and isotope scattering but none by electrons or spins, and wave-like tunnelling between branches, on forces from r²SCAN", "program": "The DFT code, phono3py 4.13 and FourPhonon 1.3, with our own scripts for the force constants", "known_error": "In our tests near 300 K, some in PBEsol, crystals that were too anharmonic for this method or had imaginary modes came out at 0.3 to 4 times the measured value."}, "notes": ["The crystal is taken as perfectly ordered, and any mixing of its elements on one kind of site, as in a solid solution, would usually lower the conductivity, and greatly if their masses differ widely.", "An element's sites are numbered in the order in which the structure lists them.", "The supercells' electrons are smeared by 0.2 eV, which weakens any anomaly that comes from the Fermi surface.", "Wavevectors q are in the reciprocal axes of the conventional cell.", "The remaining notes are on the crystal's structure and ground state.", "Without a U, r²SCAN can turn an insulating oxide or halide with moments into a metal.", "r²SCAN can give a metal moments that are too large, or that the real one lacks, and can choose the wrong order."], "caution": "Some of these results are doubtful; see the notes after them.", "values": {"conductivity_W_per_m_K": null}, "structure": {"cell": {"a": 10.507, "b": 8.211, "c": 7.282}, "sites": [["Ba", "4c", 0.0366, 0.25, 0.0955], ["Ba", "8d", 0.1629, 0.0264, 0.6039], ["Al", "4c", 0.3951, 0.25, 0.8113], ["O", "4c", 0.231, 0.25, 0.8702], ["O", "4c", 0.4866, 0.25, 0.0173], ["O", "8d", 0.0722, 0.5664, 0.1962]], "relaxed_in": "r²SCAN", "starting_structure": "a calculated one from the Materials Project"}, "ground_state": {"method": "r²SCAN", "program": "dft", "energy_above_hull_meV_per_atom": 0, "magnetic_order": "ferromagnetic", "kind_of_order_is_decided_in_this_method": false}, "notes_on_the_results": {"notes": ["The conductivity isn't settled, since at 600 K the calculated widths of its phonons are on average 9.4% of their frequencies, and we trust this perturbation theory only up to 8%. Without four-phonon scattering, whose calculated rates are unsure once they are so high, the mean width would be 5.9%. The fitted force constants give no imaginary phonon.", "The solution itself came to 0.89 W/(m K), as a mean over directions. That and the figures below may be far off, and count as no values. In our tests, crystals that were too anharmonic mostly came out at 0.4 to 0.9 times their measured conductivities, but CuI at 4 times. The force constants were fitted to the forces in 46 randomly displaced supercells, without the long-range forces of Born charges, which need a gap.", "By direction, the solution came to 0.90 W/(m K) along a, 0.94 along b and 0.83 along c.", "The forces are those of the ferromagnetic state that was calculated, at 0 K. Heat that the spins carry is left out, and so is their scattering of phonons. That scattering would lower the lattice's part, above all where the spins are disordered. In r²SCAN the crystal has no gap, or one of under 0.1 eV. Heat that electrons carry, which is most of a good metal's, is left out, and so is their scattering of phonons. In our test, InAs, InSb and black phosphorus, whose calculated gaps are under 0.1 eV, came within 13% of their measured conductivities. Cu, TiC and θ-TaN came within 15% of the lattice's part in published calculations that have that scattering, but W was 4 times as high. Al was about 2 to 3.5 times as high as published even without it. TiN, HfN, TaC and NbC, which were checked for their high values, were 4 to 9 times as high as published lattice parts.", "The heat capacity is 2.00 MJ/(m³ K). In displacements as large as classical thermal motion's, the cubic forces are 26% of the harmonic ones. The strongest bonds set that figure, which says little of a loosely held atom. Over all the modes, most of which carry little heat, the phonons' widths are on average 9.4% of their frequencies, and would be 5.9% without four-phonon scattering. Four-phonon collisions make 15% of the scattering of those that carry the heat.", "Half of the heat is carried by phonons below 37 cm⁻¹, and nine tenths below 124, in a spectrum that reaches 763 and whose widest gap runs from 442 to 660. Half is carried by free paths of over 12 nm, in modes that hold 0.44% of the heat capacity. Half is carried by phonons that are faster than 2.2 km/s, and half by those that live longer than 4.6 ps. These medians follow whichever modes still carry the heat, so more scattering can raise them.", "By frequency, in steps of 50 cm⁻¹ from zero, the shares of the heat are 73, 15, 4, 2, 2, 0 and 1%, with 4% above 350. By branch, counted from the lowest at each wavevector, the first 6 carry 31, 23, 23, 3, 1 and 1%, and the other 90 together 19%.", "These are the 8 modes with the largest shares of the heat on this mesh of 175 wavevectors, each with its number of equivalent wavevectors, its frequency, speed and lifetime, and their joint share: branch 3 at q = (0, 0, 1/7), ×2, 27 cm⁻¹, 4.0 km/s, 13 ps, 4.2%; branch 1 at q = (1/5, 0, 0), ×2, 15 cm⁻¹, 2.4 km/s, 29 ps, 3.5%; branch 3 at q = (0, 1/5, 0), ×2, 37 cm⁻¹, 4.3 km/s, 6.8 ps, 3.5%; branch 1 at q = (0, 0, 1/7), ×2, 17 cm⁻¹, 2.5 km/s, 25 ps, 3.3%; branch 3 at q = (1/5, 0, 1/7), ×4, 39 cm⁻¹, 4.0 km/s, 5.2 ps, 3.1%; branch 1 at q = (1/5, 1/5, 1/7), ×8, 27 cm⁻¹, 2.2 km/s, 8.0 ps, 2.8%; branch 3 at q = (1/5, 0, 0), ×2, 27 cm⁻¹, 4.2 km/s, 7.2 ps, 2.6%; branch 3 at q = (0, 1/5, 1/7), ×4, 47 cm⁻¹, 3.9 km/s, 3.9 ps, 2.5%. The modes nearest Γ also stand for the longer waves that the mesh misses, so their shares, and those of the lowest frequencies, depend on the mesh. The four-phonon rates are sampled at random, so the lifetime and share of a mode that is scattered mostly that way can be far off.", "It would be 15% higher without four-phonon scattering, the same with one isotope of each element, and the same by relaxation times. Tunnelling between modes gives 34% of it, or 0.30 W/(m K), which is left out of the shares of the heat above. Our own correction for the longest sound waves, which phono3py's mesh samples poorly, gives 12% of the conductivity. In grains of 100 nm, whose walls scatter every phonon, it is 0.80 W/(m K), or 90% as much. Of the heat in those grains, tunnelling aside, half is carried below 40 cm⁻¹ and nine tenths below 164, and the lowest three branches carry 72%. With the bulk crystal's tunnelling, the conductivity within such a grain is 0.81 W/(m K) along a, 0.86 along b and 0.73 along c. Tunnelling isn't calculated again for the mean values without four-phonon scattering, with one isotope of each element and in grains, but is held at 0.30 W/(m K).", "By the fitted force constants, the lowest optical mode at Γ is 54 cm⁻¹, with 100% of its kinetic energy on Ba (95% on Ba2); and the lowest mode of the waves that double the cell, at q = (1/2, 0, 0), is 39 cm⁻¹, moving the atoms mostly along c, with 86% of its kinetic energy on Ba (57% on Ba2 and 29% on Ba1) and 10% on O. Under 40 cm⁻¹ the fit can be off by tens of cm⁻¹, and can hide a weak instability.", "At 600 K its phonons are strongly damped. Heat then also shifts their frequencies, which is left out, and can change the value by a third or more.", "A separate calculation of its harmonic spectrum, by frozen waves, found no imaginary mode at its own wavevectors.", "The remaining notes are on the crystal's structure and ground state.", "The magnetic order is undecided, since no order with opposed spins was tried."]}, "run_times": {"this_property": ["Drawing of randomly displaced supercells: 3 s on 4 vCPUs (AMD EPYC).", "r²SCAN single point, 50 runs (spin-polarised): from 91 s (96 atoms, 12 k-points) to 11 min (160 atoms, 18 k-points) on 16 vCPUs (AMD EPYC), summing to 3.5 h.", "phono3py and FourPhonon, phonon Boltzmann transport with three-phonon scattering and randomly sampled four-phonon processes, after a fit of force constants to given forces (32 atoms, 175 three-phonon q-points): 7.2 min on 16 vCPUs (AMD EPYC).", "Together these used 57 vCPU-hours."]}}